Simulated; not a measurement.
{"material": "amorphous Zr₆₆Pd₂₁N₁₃", "nominal_atomic_percent": {"N": 13.0, "Pd": 21.0, "Zr": 66.0}, "how_its_cells_were_made": "The learned potential PET-MAD-S 1.6 cooled 6 melts of about 100 atoms (starting temperature 3500 to 3700 K) at 77 to 82 K/ps, with its pressure corrected to DFT's, to 45% of their starting temperature, and then to 300 K in a few ps. VASP, in r²SCAN at one k-point, without spin, then relaxed each glass's atoms and volume at 0 K. Springs keep nitrogen atoms from pairing while a cell is hot, so a real melt might lose that nitrogen as gas. So fast a quench leaves more disorder than a real glass has, and the composition may really crystallise or unmix.", "cell": "Number 6 of 6. One cell's values scatter about the glass's.", "atoms_in_the_cell": {"N": 14, "Pd": 21, "Zr": 67}, "structure": {"method": "A learned potential's quench, relaxed in r²SCAN by VASP.", "cubic_cell_side_angstrom": 12.432, "positions_angstrom": {"N": [[10.93, 0.06, 4.84], [6.65, 7.59, 10.21], [9.3, 11.98, 12.09], [5.13, 10.6, 11.07], [8.57, 12.04, 6.27], [4.57, 4.56, 0.11], [2.11, 9.73, 8.05], [9.17, 5.45, 9.83], [3.23, 7.77, 10.41], [1.27, 1.76, 8.97], [1.67, 8.14, 4.22], [0.48, 2.89, 2.04], [10.22, 12.16, 2.16], [0.18, 11.46, 7.29]], "Pd": [[6.89, 9.5, 1.58], [9.37, 8.99, 8.43], [9.51, 4.1, 2.07], [4.22, 8.76, 2.08], [8.46, 6.45, 5.72], [1.23, 11.12, 11.19], [5.22, 4.64, 8.94], [5.24, 11.86, 7.58], [11.48, 9.36, 11.62], [8.47, 2.31, 3.88], [6.09, 7.89, 6.52], [0.74, 10.13, 1.31], [7.63, 6.29, 1.13], [6.89, 1.66, 11.66], [0.6, 5.53, 12.07], [3.4, 11.77, 5.41], [4.18, 1.16, 0.57], [5.89, 2.12, 7.86], [12.22, 5.62, 7.61], [9.31, 9.14, 4.31], [5.77, 2.73, 4.18]], "Zr": [[2.16, 12.18, 8.04], [11.88, 2.76, 0.14], [4.81, 7.24, 8.92], [10.52, 4.52, 5.14], [10.21, 3.92, 8.55], [5.54, 10.53, 3.95], [9.48, 6.82, 2.95], [1.06, 9.45, 6.09], [1.74, 8.38, 11.93], [3.64, 7.51, 4.93], [9.61, 1.41, 10.78], [0.86, 6.17, 5.11], [7.51, 3.41, 9.61], [7.31, 4.86, 3.7], [6.26, 5.63, 11.31], [6.69, 0.59, 5.61], [4.07, 9.61, 6.99], [3.78, 1.1, 3.31], [7.88, 3.6, 6.5], [11.22, 7.2, 0.57], [11.17, 1.68, 3.1], [0.65, 2.86, 7.07], [3.66, 2.19, 6.01], [1.34, 3.01, 4.05], [2.05, 6.9, 2.28], [9.41, 4.73, 11.81], [12.08, 4.95, 2.45], [11.75, 11.14, 3.32], [6.19, 3.42, 1.34], [6.53, 9.76, 9.37], [2.59, 3.72, 1.18], [11.5, 12.19, 0.2], [8.13, 0.23, 8.39], [11.01, 6.85, 9.88], [0.62, 0.3, 5.44], [1.39, 0.82, 1.76], [7.94, 6.64, 8.52], [3.76, 10.99, 0.41], [2.84, 5.2, 7.03], [8.9, 11.83, 3.97], [1.85, 1.22, 11.02], [2.34, 10.11, 3.47], [8.39, 8.08, 11.51], [7.13, 11.34, 11.95], [10.74, 7.73, 6.5], [0.6, 3.86, 9.88], [4.95, 0.13, 10.07], [9.65, 10.76, 10.32], [0.06, 9.91, 8.99], [10.65, 10.99, 6.56], [9.47, 10.25, 1.26], [6.35, 0.39, 2.22], [3.27, 2.68, 8.69], [9.98, 1.49, 6.21], [5.61, 5.13, 6.31], [3.34, 9.88, 9.85], [4.6, 2.96, 11.16], [6.73, 7.85, 3.8], [7.66, 10.01, 6.41], [12.0, 8.25, 3.47], [1.72, 7.5, 8.66], [3.2, 5.73, 11.19], [8.91, 1.22, 1.21], [11.79, 0.61, 8.8], [5.14, 8.4, 11.78], [3.75, 4.68, 3.96], [4.85, 6.15, 1.57]]}}, "density": {"method": "The volume that VASP's r²SCAN gave after the learned potential's quench.", "known_error": "Against 31 measured amorphous metals it was 3% high on average, and its root-mean-square error in a change was 9%.", "g_per_cm3": 7.38}, "resistivity": {"method": "Calculated by the Kubo–Greenwood formula, in r²SCAN without spin, by our plane-wave PAW DFT code, at 500 eV on a shifted 3×3×3 mesh. The formula's delta function is broadened to a half-width of 0.1 eV at 1/e of its height. The conductivity is averaged over the axes. The structure is VASP's relaxed one, with no thermal motion, so the temperature enters only by the Fermi function. Spin–orbit coupling, localisation beyond the cell, and a real sample's impurities, voids and surfaces are left out.", "known_error": "It narrowly missed our bar on 93 measured amorphous metals with under 40% of Mn, Fe and Co. It was about 10% low on average, and the root-mean-square error of the logarithm was 26% (32% among films), against 53% for one constant. By a split made afterwards, the 71 that are based on transition metals give 21% against 28%, with 83% of clearly different pairs in the right order, where our bar is 85%. All ten that measure over 300 µΩ cm came out at 0.4 to 0.7 of that. Only one of the 93 held nitrogen, and none was a boride or phosphide of an early transition metal.", "at_300_k_microohm_cm": 184.0, "at_other_broadenings_microohm_cm": {"0.05 eV": 188.0, "0.2 eV": 185.0, "0.4 eV": 183.0}, "notes_on_the_results": {"cautions": ["Among the checked alloys that were calculated at 100 to 200 µΩ cm, one constant did as well as this method (22%), so a small difference from another such alloy may not be real."]}}, "density_of_states": {"method": "Our sums over the same levels, in r²SCAN without spin, by our plane-wave PAW DFT code, each broadened by exp(−x²/s²) with s = 0.15 eV, and counting both spins.", "known_error": "It wasn't checked against measurements. A measured Sommerfeld coefficient is larger than the bare one, by the electrons' coupling to vibrations and spins.", "at_the_fermi_level_per_ev_and_atom": 0.79}, "run_times": ["r²SCAN ground state and Kubo–Greenwood sums in our DFT code (102 atoms): 370 s on 16 vCPUs (AMD EPYC)."]}